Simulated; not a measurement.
{"formula": "CaMg2", "space_group": "P6_3/mmc", "property": "relaxed structure and ground state", "method": {"name": "rev-vdW-DF2", "program": "VASP 6.6.1", "in_general": "The crystal is relaxed with density functional theory in VASP, a plane-wave PAW code, using rev-vdW-DF2, a nonlocal van der Waals functional, with spin. DFT starts from a learned potential's guess (PET-MAD or PET-OMat) where that lies near the starting structure, and from the starting structure too where the guess goes far. A few collinear magnetic orders are tried wherever a moment survives, and the relaxation keeps the starting symmetry unless such an order lowers it. All this is at 0 K, for perfectly ordered crystals, without zero-point energy, spin–orbit coupling or a Hubbard U. VASP gives the energies, forces and stresses, and our own optimiser moves the atoms and the cell, with the stress corrected for the finite cutoff."}, "values": {"volume_Å3_per_atom": 27.78, "density_g_per_cm3": 1.77, "formation_energy_eV_per_atom": -0.136, "band_gap_eV": 0.0, "magnetic_order": "none"}, "structure": {"cell": {"a": 6.217, "c": 9.957}, "sites": [["Ca", "4f", "1/3", "2/3", 0.0621], ["Mg", "2a", 0, 0, 0], ["Mg", "6h", 0.8308, 0.6616, 0.25]], "relaxed_in": "rev-vdW-DF2", "starting_structure": "a measured one from the Crystallography Open Database", "before_relaxation": {"space_group": "P6_3/mmc", "cell": {"a": 6.261, "c": 10.157}, "sites": [["Ca", "4f", "1/3", "2/3", 0.0619], ["Mg", "2a", 0, 0, 0], ["Mg", "6h", 0.8313, 0.6626, 0.25]]}}, "measured": ["Measured at an unlisted temperature: a = 6.261 Å and c = 10.157 Å (Amerioun et al., Inorganic Chemistry, 2003; COD 4313238). The relaxed volume is 3.3% smaller. In the measured cell, the relaxed fractional coordinates put every atom within 0.01 Å of its measured place."], "notes_on_the_results": {"notes": ["Relaxed CaMg₂: space group P6_3/mmc, 12 atoms in the primitive cell, 27.78 Å³ per atom, 1.77 g/cm³", "Neighbours: Ca has 12 Mg (3 at 3.58, 6 at 3.63 and 3 at 3.64 Å) and 4 Ca (1 at 3.74 and 3 at 3.80 Å). Mg1 has 6 Mg at 3.08 Å and 6 Ca at 3.64 Å [icosahedron]. Mg2 has 6 Mg (2 at 3.06, 2 at 3.08 and 2 at 3.16 Å) and 6 Ca (2 at 3.58 and 4 at 3.63 Å) [icosahedron].", "Formation energy: −0.136 eV per atom, from fcc Ca (space group Fm-3m) and hcp Mg (space group P6_3/mmc).", "Magnetism: no moments survive from a start with parallel spins.", "Band gap (rev-vdW-DF2): none, so it is a metal. The density of states at the Fermi level, averaged over about 0.1 eV, is 0.60 per eV per atom."]}, "run_times": {"this_calculation": ["VASP, rev-vdW-DF2 single point, 2 runs (12 atoms): 56 s (18 k-points, spin-polarised, light settings) and 74 s (196 k-points) on 16 vCPUs.", "The learned potential PET-OMat, finite-difference Hessian to precondition DFT's relaxation, 2 runs (12 atoms): 10 to 11 s each on 4 vCPUs (AMD EPYC).", "VASP, rev-vdW-DF2 relaxation, 2 runs (12 atoms): 2.9 min (75 k-points, 4 steps) and 4.4 min (196 k-points, 3 steps) on 16 vCPUs.", "VASP, rev-vdW-DF2 single point with band energies (12 atoms, 196 k-points, bands at 60 k-points): 3.1 min on 16 vCPUs (AMD EPYC).", "Together these used 3.4 vCPU-hours."]}}